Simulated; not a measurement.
{"formula": "Na3YBr6", "space_group": "P2_1/c", "property": "band gap", "method": {"name": "HSE06, without phonons or spin–orbit coupling, but for the values that name the coupling", "program": "dft", "known_error": "In our tests on ten ionic halides to which it gave 4 to 6 eV, HSE06 was 1.1 to 2.6 eV narrower than the measured band gap."}, "notes": ["The change that spin–orbit coupling makes to the gap is from HSE06 made self-consistent with it."], "values": {"band_gap_eV": 5.54, "gap_type": "direct", "valence_top_at": "Γ", "conduction_bottom_at": "Γ", "least_direct_gap_eV": 5.54, "band_gap_with_spin_orbit_eV": 5.4, "least_direct_gap_with_spin_orbit_eV": 5.4}, "structure": {"cell": {"a": 7.046, "b": 7.655, "c": 12.649, "beta": 122.91}, "sites": [["Na", "2a", 0, 0, 0], ["Na", "4e", 0.204, 0.0972, 0.7435], ["Y", "2d", 0.5, 0, 0.5], ["Br", "4e", 0.1058, 0.1786, 0.4288], ["Br", "4e", 0.2575, 0.688, 0.423], ["Br", "4e", 0.4077, 0.0574, 0.2574]], "relaxed_in": "r²SCAN+rVV10", "starting_structure": "a calculated one from the Materials Project"}, "ground_state": {"method": "r²SCAN+rVV10", "program": "dft", "energy_above_hull_meV_per_atom": 7, "band_gap_eV": 4.78, "magnetic_order": "none"}, "run_times": {"this_property": ["HSE06 single point with band energies, 2 runs (20 atoms): 22 s (8 k-points, bands at 4 k-points) and 32 s (12 k-points, bands at 6 k-points) on 16 vCPUs (AMD EPYC).", "r²SCAN+SOC single point with band energies (20 atoms, 12 k-points, with a search for the band edges over many further k-points): 13 s on 16 vCPUs (AMD EPYC).", "HSE06+SOC single point with band energies (20 atoms, 8 k-points, bands at 1 k-point): 91 s on 32 vCPUs (AMD EPYC).", "r²SCAN single point (20 atoms, 24 k-points): 23 s on 4 vCPUs (AMD EPYC).", "r²SCAN single point (20 atoms, 72 k-points): 11 s on 16 vCPUs (AMD EPYC).", "r²SCAN single point with band energies, 2 runs (20 atoms, 24 k-points): 8 s (bands at 20 k-points) and 14 s (bands at 54 k-points) on 16 vCPUs (AMD EPYC).", "Together these used 77 vCPU-minutes."]}}